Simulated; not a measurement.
{"formula": "LaSc4Si4", "space_group": "P2_12_12_1", "property": "electric field gradients and quadrupole couplings", "method": {"name": "r²SCAN", "program": "dft", "known_error": "In our tests on 74 crystals, none a known magnet or with a U, 83 quadrupole couplings lay typically 10% from the measured ones, but small ones can be far off, and in four salts with nearly degenerate d orbitals Fe's Mössbauer splittings were mostly 1.6 to 3 times too large."}, "notes": ["The gradients are for atoms at rest. Vzz is the tensor's principal value of largest size. A coupling is the size of eQVzz/h, for the isotope's tabulated quadrupole moment Q (Stone, IAEA, INDC(NDS)-0833, 2021). A site's number counts its element's sites in the structure's order.", "The gradients are those of the magnetic state, whose order, uneven filling of the orbitals or slight distortion can give a site a gradient or an asymmetry that the structure's symmetry forbids. Where it makes a site's atoms differ, the largest is given. An NQR line leaves out the hyperfine field of that order, which would split it."], "caution": "Some of these results are doubtful; see the notes after them.", "values": {"sites": {"La": {"Vzz_1e21_V_per_m2": 8.67, "asymmetry": 0.11, "isotope": "139La", "quadrupole_coupling_size_MHz": 43.2, "highest_NQR_line_MHz": 9.24}, "Sc1": {"Vzz_1e21_V_per_m2": 1.42, "asymmetry": 0.52, "Vzz_axis": "at 74° to its shortest bond (to Si)", "isotope": "45Sc", "quadrupole_coupling_size_MHz": 7.55, "highest_NQR_line_MHz": 1.57}, "Sc2": {"Vzz_1e21_V_per_m2": -1.34, "asymmetry": 0.72, "Vzz_axis": "at 51° to its shortest bond (to Si)", "isotope": "45Sc", "quadrupole_coupling_size_MHz": 7.13, "highest_NQR_line_MHz": 1.44}, "Sc3": {"Vzz_1e21_V_per_m2": -1.56, "asymmetry": 0.62, "Vzz_axis": "towards a neighbouring Si", "isotope": "45Sc", "quadrupole_coupling_size_MHz": 8.31, "highest_NQR_line_MHz": 1.71}, "Sc4": {"Vzz_1e21_V_per_m2": 2.48, "asymmetry": 0.35, "Vzz_axis": "towards a neighbouring Si", "isotope": "45Sc", "quadrupole_coupling_size_MHz": 13.2, "highest_NQR_line_MHz": 2.8}, "Si1": {"Vzz_1e21_V_per_m2": 3.24, "asymmetry": 0.1}, "Si2": {"Vzz_1e21_V_per_m2": 2.73, "asymmetry": 0.34}, "Si3": {"Vzz_1e21_V_per_m2": 2.83, "asymmetry": 0.83}, "Si4": {"Vzz_1e21_V_per_m2": 2.17, "asymmetry": 0.15}}}, "structure": {"cell": {"a": 7.199, "b": 7.387, "c": 14.036}, "sites": [["La", "4a", 0.2293, 0.1747, 0.1591], ["Sc", "4a", 0.0658, 0.6709, 0.878], ["Sc", "4a", 0.0704, 0.6777, 0.127], ["Sc", "4a", 0.1032, 0.5027, 0.5013], ["Sc", "4a", 0.2161, 0.1847, 0.8594], ["Si", "4a", 0.0187, 0.3746, 0.0035], ["Si", "4a", 0.0921, 0.4578, 0.7116], ["Si", "4a", 0.122, 0.4834, 0.2972], ["Si", "4a", 0.231, 0.1173, 0.4978]], "relaxed_in": "r²SCAN", "starting_structure": "a guess, made by putting other elements into another crystal's structure, and relaxing or resizing it with learned potentials"}, "ground_state": {"method": "r²SCAN", "program": "dft", "energy_above_hull_meV_per_atom": 28, "magnetic_order": "ferromagnetic", "kind_of_order_is_decided_in_this_method": false}, "notes_on_the_results": {"notes": ["At La, Si1, Si2, Si3 and Si4, a coarser mesh of k-points may change the gradient by up to a quarter, or by 0.04 × 10²¹ V/m² where it is small.", "Where the asymmetry is near 1, Vzz's sign and axis say little.", "The remaining notes are on the crystal's structure and ground state.", "The magnetic order is undecided, since the lowest states are too close to rank with confidence. DFT often gives a metal weak moments that the real one lacks, so this one's may not be real."]}, "run_times": {"this_property": ["r²SCAN single point with electric field gradients, 2 runs (36 atoms, spin-polarised): 3.0 min (64 k-points) and 5.9 min (144 k-points) on 16 vCPUs (Intel Xeon)."]}}